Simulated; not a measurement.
{"formula": "BiSBr", "space_group": "Pnma", "property": "relaxed structure and ground state", "method": {"name": "PBEsol", "program": "dft", "in_general": "The crystal is relaxed with density functional theory in a plane-wave PAW code, using PBEsol, a GGA functional, with spin. DFT starts from a learned potential's guess (PET-MAD or PET-OMat) where that lies near the starting structure, and from the starting structure too where the guess goes far. A few collinear magnetic orders are tried wherever a moment survives, and the relaxation keeps the starting symmetry unless such an order lowers it. All this is at 0 K, for perfectly ordered crystals, without zero-point energy, spin–orbit coupling, a Hubbard U or long-range dispersion forces.", "caveats": ["Spin–orbit coupling, which is left out, may narrow this gap. In our tests on 266 insulators with bismuth, pooled over methods from PBE and r²SCAN to hybrids and G₀W₀, it took 0.45 eV off the gap in the median, and up to 1.7."]}, "values": {"volume_Å3_per_atom": 26.8, "density_g_per_cm3": 6.63, "formation_energy_eV_per_atom": -0.565, "band_gap_eV": 1.85, "least_direct_gap_eV": 1.91, "magnetic_order": "none"}, "structure": {"cell": {"a": 8.12, "b": 4.024, "c": 9.842}, "sites": [["Bi", "4c", 0.1378, 0.25, 0.1325], ["S", "4c", 0.3308, 0.25, 0.4487], ["Br", "4c", 0.0169, 0.25, 0.6766]], "relaxed_in": "PBEsol", "starting_structure": "a calculated one from the Materials Project", "before_relaxation": {"space_group": "Pnma", "cell": {"a": 8.39, "b": 4.085, "c": 10.011}, "sites": [["Bi", "4c", 0.128, 0.25, 0.1326], ["S", "4c", 0.3347, 0.25, 0.4524], ["Br", "4c", 0.0126, 0.25, 0.6789]]}}, "notes_on_the_results": {"notes": ["Relaxed BiSBr: space group Pnma, 12 atoms in the primitive cell, 26.80 Å³ per atom, 6.63 g/cm³", "Neighbours: Bi has 3 S (1 at 2.62 and 2 at 2.72 Å) and 4 Br (2 at 3.03 and 2 at 3.48 Å) [1 more S at 3.48 Å]. S has 3 Bi (1 at 2.62 and 2 at 2.72 Å). Br has 4 Bi (2 at 3.03 and 2 at 3.48 Å, the nearest two 83° apart). The shortest Bi–Bi distance is 3.98 Å.", "The strongest bonds, judged by their lengths, form chains, and the shortest contact between those is S–Br at 3.40 Å.", "Formation energy: −0.565 eV per atom, from rhombohedral Bi (space group R-3m), orthorhombic S₈ (space group Fddd) and solid Br₂ (space group Cmce).", "Magnetism: no moments survive from a start with parallel spins.", "Band gap (PBEsol): 1.85 eV, indirect, from a point near k = (0, 0.19, 0) to a point near k = (0.25, 0, 0.33). The least direct gap is 1.91 eV, at a point near k = (0.25, 0, 0.33). Spin–orbit coupling, which is left out, may narrow this gap. In our tests on 266 insulators with bismuth, pooled over methods from PBE and r²SCAN to hybrids and G₀W₀, it took 0.45 eV off the gap in the median, and up to 1.7. Here k is in the reciprocal axes of the conventional cell."]}, "run_times": {"this_calculation": ["PBEsol single point (12 atoms, 36 k-points, spin-polarised): 18 s on 4 vCPUs (Intel Xeon).", "PBEsol relaxation (12 atoms, 36 k-points, 12 steps): 64 s on 4 vCPUs (Intel Xeon).", "PBEsol relaxation (12 atoms, 126 k-points, 2 steps): 5 s on 16 vCPUs (AMD EPYC).", "PBEsol single point with band energies, 3 runs (12 atoms, 36 k-points): from 4 s (bands at 14 k-points) to 23 s (bands at 69 k-points) on 4 vCPUs, summing to 39 s.", "Together these used 9.4 vCPU-minutes."]}}